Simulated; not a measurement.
{"formula": "Ag3InBr2Cl6", "space_group": "C2/m", "property": "band gap", "method": {"name": "HSE06, without phonons or spin–orbit coupling", "program": "dft", "known_error": "We have no test on such magnets, and in our tests on 44 magnetic insulators of 3d metals HSE06 missed the measured gap by 0.7 eV on average."}, "notes": ["Whether the gap is direct is judged in the zone of the magnetic cell, which is twice as large as the crystal's primitive cell and folds its bands.", "HSE06 with spin–orbit coupling isn't set up here for magnets.", "Spin–orbit coupling, which is left out, may change this gap.", "The remaining notes are on the crystal's structure and ground state.", "Without a U, r²SCAN+rVV10 can turn an insulating oxide or halide with moments into a metal.", "r²SCAN+rVV10 can give a metal moments that are too large, or that the real one lacks, and can choose the wrong order."], "structure": {"cell": {"a": 13.145, "b": 7.539, "c": 5.89, "beta": 89.92}, "sites": [["Ag", "2a", 0, 0, 0], ["Ag", "4f", 0.25, 0.25, 0.5], ["In", "2d", 0, 0.5, 0.5], ["Br", "4i", 0.1724, 0, 0.2334], ["Cl", "4i", 0.3552, 0, 0.7611], ["Cl", "8j", 0.0883, 0.2537, 0.7347]], "relaxed_in": "r²SCAN+rVV10", "starting_structure": "a calculated one from the Alexandria database"}, "values": {"band_gap_eV": 0.49, "gap_type": "indirect", "least_direct_gap_eV": 0.73, "band_gap_with_spin_orbit_eV": null, "sizes_of_the_largest_moments_within_atomic_spheres_μB": {"Ag": 0.32, "Br": 0.25}}, "ground_state": {"method": "r²SCAN+rVV10", "program": "dft", "energy_above_hull_meV_per_atom": 30, "band_gap_eV": 0.0, "magnetic_order": "antiferromagnetic"}, "run_times": {"this_property": ["HSE06 single point with band energies, 2 runs (24 atoms, 30 k-points, spin-polarised): 86 s (bands at 5 k-points) and 94 s (bands at 8 k-points) on 32 vCPUs (Intel Xeon).", "PBEsol+U single point (24 atoms, 6 k-points, spin-polarised): 12 s on 4 vCPUs (Intel Xeon).", "HSE06 single point (24 atoms, 30 k-points, spin-polarised): 64 s on 32 vCPUs (Intel Xeon).", "Together these used 2.2 vCPU-hours."]}}